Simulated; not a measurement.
{"formula": "VSb2", "space_group": "I4/mcm", "property": "relaxed structure and formation energy", "method": {"name": "r²SCAN", "program": "dft", "known_error": "On magnetic metals in our tests, it missed measured formation enthalpies by 0.08 eV per atom and volumes by 2% on average. Its competing phases and elements may have used one too. Put on one zero, their energies agreed within 0.13 meV per atom in nine of ten, but about one magnetic run in fifty ended in another state."}, "notes": ["A learned potential took the relaxation's first steps, and DFT finished it. No distortion of lower symmetry was looked for, except any that an order of spins or orbitals brings, so the crystal may be unstable against one.", "The values with spin–orbit coupling rest on a further run, with no atom moved and the spins started along c. All the others leave it out.", "The hull is built from a list of measured and predicted phases of these elements, in the same method. Most of those were relaxed by a learned potential and then loosely by DFT, which in a few left the potential's cell as it was.", "In our tests the cohesive energies of 22 transition metals missed by 0.4 eV per atom on average, and a compound carries its elements' errors in proportion.", "The states at the Fermi level are averaged over about 0.1 eV.", "The formation energy is relative to bcc V and rhombohedral Sb.", "A real form can lie above another if it is made at high pressure or temperature. DFT can also misrank two forms, as r²SCAN puts rutile above anatase, and hcp Co above bcc.", "r²SCAN can give a metal moments that are too large, or that the real one lacks, and can choose the wrong order.", "r²SCAN's large moments on V made several metals' volumes over 5% too large in our tests."], "caution": "Some of these results are doubtful; see the notes after them.", "values": {"formation_energy_eV_per_atom": -0.087, "energy_above_hull_meV_per_atom": 105, "cohesive_energy_eV_per_atom": 3.34, "band_gap_eV": 0.0, "states_at_fermi_level_per_eV_per_atom": 0.46, "unenhanced_sommerfeld_coefficient_mJ_per_K2_per_mol_of_atoms": 1.08, "density_g_per_cm3": 7.62, "volume_Å3_per_atom": 21.39, "magnetic_order": "antiferromagnetic", "kind_of_order_is_decided_in_this_method": true, "net_moment_μB_per_formula_unit": 0.0, "formation_energy_with_spin_orbit_eV_per_atom": -0.085, "band_gap_with_spin_orbit_eV": 0.0, "states_at_fermi_level_with_spin_orbit_per_eV_per_atom": 0.45, "dimensions_of_bonding": 3, "is_polar": false, "nearest_neighbours_Å": {"Sb–Sb": 2.86, "V–Sb": 2.89}, "neighbours": {"V": "8 Sb at 2.89 Å and 2 V at 3.00 Å", "Sb": "1 Sb at 2.86 Å and 4 V at 2.89 Å"}, "lowest_mixture_of_other_formulas": [{"formula": "V3Sb4", "space_group": "C2/m", "share_of_atoms": 0.778, "formation_energy_eV_per_atom": -0.247, "structure_is_from": "Alexandria"}, {"formula": "Sb", "share_of_atoms": 0.222}], "energy_above_that_mixture_meV_per_atom": 105}, "measured": ["Measured at an unlisted temperature: a = 6.554 Å and c = 5.637 Å (Zeitschrift für Kristallographie - New Crystal Structures 219, 209, 2004; COD 8100157). The relaxed volume is 6.0% larger. In the measured cell, the relaxed fractional coordinates put every atom within 0.01 Å of its measured place.", "Measured: volume 20.18 Å³/atom (293 K, diffraction)."], "structure": {"cell": {"a": 6.542, "c": 5.999}, "sites": [["V", "4a", 0, 0, 0.25], ["Sb", "8h", 0.1546, 0.6546, 0]], "relaxed_in": "r²SCAN", "before_relaxation": {"source": "a measured one from the Crystallography Open Database", "space_group": "I4/mcm", "cell": {"a": 6.554, "c": 5.637}, "sites": [["V", "4a", 0, 0, 0.25], ["Sb", "8h", 0.1557, 0.6557, 0]]}}, "notes_on_the_results": {"notes": ["Its volume ends 6% larger and its cell's c ends 6% longer than in the measured structure from which it began, which is beyond the usual error.", "Another structure of this formula, one built by analogy with a form of CrSb₂, in space group Pnnm, lies 50 meV per atom below the crystal. That structure has a formation energy of −0.137 eV per atom and 23.8 Å³ per atom, and is listed with 6 atoms in its primitive cell. On its own mesh of k-points, that structure's gap is zero in r²SCAN (a full calculation may find another magnetic order, and a gap that differs by about 1 eV)."]}, "run_times": {"relaxation_and_ground_state": ["r²SCAN single point, 16 runs: from 6 s (6 atoms, 360 k-points, light settings) to 20 s (12 atoms, 180 k-points, spin-polarised, light settings) on 4 vCPUs (AMD EPYC), summing to 3.3 min.", "r²SCAN single point, 10 runs (spin-polarised): from 5 s (12 atoms, 180 k-points, light settings) to 47 s (24 atoms, 108 k-points, light settings) on 16 vCPUs, summing to 2.9 min.", "r²SCAN relaxation, 7 runs (spin-polarised): from 5 s (6 atoms, 7×7×7 k-mesh, 2 steps) to 20 s (12 atoms, 180 k-points, 6 steps) on 16 vCPUs, summing to 76 s.", "r²SCAN single point with band energies (12 atoms, 360 k-points, bands at 108 k-points, spin-polarised): 20 s on 16 vCPUs (AMD EPYC).", "r²SCAN single point with density of states (12 atoms, 5×5×5 k-mesh, 10×10×10 k-mesh for the density of states, spin-polarised): 15 s on 16 vCPUs (AMD EPYC).", "r²SCAN+SOC single point with density of states (12 atoms, 5×5×5 k-mesh, 10×10×10 k-mesh for the density of states): 2.7 min on 16 vCPUs (AMD EPYC).", "Together these used 2.2 vCPU-hours."]}}